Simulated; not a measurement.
{"formula": "C6H3KN8O9", "space_group": "P-1", "property": "spin–orbit splittings at the band edges", "method": {"name": "r²SCAN with spin–orbit coupling", "program": "dft", "known_error": "In our tests on 11 semiconductors with no atom heavier than tellurium, r²SCAN's split-off energies were typically 5% under the measured ones (in Carrier and Wei, arXiv:cond-mat/0403409), while its gaps are usually too narrow, and its spin splittings have had only one test against measurement (Sakano et al., arXiv:1205.3005)."}, "notes": ["The bands, and so the gap, were made self-consistent with spin–orbit coupling, with no atom moved.", "The crystal has an inversion, which with time reversal keeps every level twofold, so no band's spins are split.", "Coordinates of k are in the reciprocal axes of the conventional cell.", "The remaining notes are on the crystal's structure and ground state.", "The gap in r²SCAN+rVV10 is typically 20 to 30% too narrow, by our tests."], "caution": "The crystal's structure or ground state is in some doubt; see the notes after the results.", "values": {"r²SCAN_gap_without_the_coupling_eV": 2.22, "r²SCAN_gap_with_the_coupling_eV": 2.22, "valence_top_at": "near k = (0.5, −0.08, 0)", "conduction_bottom_at": "zone-boundary point k = (0.5, 0, −0.5)", "valence_spin_splitting_meV": 0, "valence_spin_splitting_coefficient_α_eV_Å": 0, "conduction_spin_splitting_meV": 0, "conduction_spin_splitting_coefficient_α_eV_Å": 0}, "structure": {"cell": {"a": 7.259, "b": 8.772, "c": 10.548, "alpha": 107.11, "beta": 93.77, "gamma": 109.57}, "sites": [["K", "2i", 0.0217, 0.2637, 0.431], ["C", "2i", 0.0436, 0.222, 0.9501], ["C", "2i", 0.1156, 0.2225, 0.0772], ["C", "2i", 0.1619, 0.8307, 0.058], ["C", "2i", 0.3243, 0.8588, 0.1601], ["C", "2i", 0.3371, 0.7766, 0.254], ["C", "2i", 0.4702, 0.1282, 0.6703], ["O", "2i", 0.0709, 0.1851, 0.7315], ["O", "2i", 0.0541, 0.54, 0.1723], ["O", "2i", 0.1966, 0.6157, 0.3807], ["O", "2i", 0.2234, 0.0341, 0.4884], ["O", "2i", 0.2188, 0.5764, 0.6485], ["O", "2i", 0.3148, 0.3835, 0.887], ["O", "2i", 0.3465, 0.3002, 0.2646], ["O", "2i", 0.4096, 0.3051, 0.5661], ["O", "2i", 0.4393, 0.2561, 0.0693], ["N", "2i", 0.0308, 0.8287, 0.8584], ["N", "2i", 0.152, 0.2671, 0.8497], ["N", "2i", 0.1952, 0.8585, 0.9404], ["N", "2i", 0.1884, 0.6364, 0.2707], ["N", "2i", 0.3153, 0.263, 0.1412], ["N", "2i", 0.3625, 0.1582, 0.5675], ["N", "2i", 0.3752, 1.0035, 0.7166], ["N", "2i", 0.5003, 0.0108, 0.8197], ["H", "2i", 0.1792, 0.5541, 0.729], ["H", "2i", 0.3314, 0.9029, 0.9089], ["H", "2i", 0.3627, 0.6185, 0.6668]], "relaxed_in": "r²SCAN+rVV10", "starting_structure": "a measured one from the Crystallography Open Database"}, "ground_state": {"method": "r²SCAN+rVV10", "program": "dft", "energy_above_hull_meV_per_atom": 666, "magnetic_order": "none"}, "notes_on_the_results": {"notes": ["Without the coupling, neither edge is a threefold level that lies clear of the other bands, so no split-off energy is given.", "The remaining notes are on the crystal's structure and ground state.", "Its volume ends 7% smaller than in the measured structure from which it began."]}, "run_times": {"this_property": ["r²SCAN single point, 2 runs (54 atoms): 13 s (20 k-points) and 32 s (72 k-points) on 16 vCPUs (AMD EPYC).", "r²SCAN single point with band energies, 2 runs (54 atoms, 20 k-points): 22 s (bands at 46 k-points) and 54 s (bands at 94 k-points) on 16 vCPUs (AMD EPYC).", "r²SCAN+SOC single point with band energies (54 atoms, 20 k-points, with a search for the band edges over many further k-points): 36 s on 16 vCPUs (AMD EPYC).", "Together these used 42 vCPU-minutes."]}}